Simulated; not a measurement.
{"formula": "Ta2Si", "space_group": "I4/mcm", "property": "phonon-limited electrical resistivity", "method": {"name": "Harmonic phonons and their coupling to the electrons by linear response in r²SCAN, without spin–orbit coupling, and then the Boltzmann equation, whose result our own script scales to the converged plasma energy", "program": "dft", "known_error": "In our tests it gave 0.35 to 1.6 times the measured resistivities of 37 compounds, and typically 0.85 times."}, "notes": ["The mesh of phonons stands for a supercell 15 Å wide. The electrons' smearing of 0.4 eV, with which the phonons were calculated, can hide a weak charge-density wave. For the sums over the Fermi surface, the phonons and their coupling were interpolated onto a much denser mesh.", "The resistivity that is given without an axis is the inverse of the conductivity's mean over directions, the mean free path is a mean too, and the plasma energy a root mean square.", "Spin–orbit coupling is left out, which may matter with Ta.", "In our tests on 20 superconductors, λ in r²SCAN was typically 1.5 times the value inferred from experiment."], "structure": {"cell": {"a": 6.169, "c": 5.048}, "sites": [["Ta", "8h", 0.1636, 0.6636, 0], ["Si", "4a", 0, 0, 0.25]], "relaxed_in": "r²SCAN", "starting_structure": "a calculated one from the Materials Project"}, "values": {"resistivity_300K_microohm_cm": 36, "resistivity_by_axis_300K_microohm_cm": {"a": 43, "c": 27}, "resistivity_rise_300K_percent_per_K": 0.36, "resistivity_77K_microohm_cm": 6.0, "resistivity_of_8nm_wire_along_best_of_three_axes_300K_microohm_cm": 39, "current_weighted_mean_free_path_300K_nm": 5.2, "drude_lifetime_300K_fs": 10, "electronic_thermal_conductivity_by_wiedemann_franz_300K_W_per_m_K": 21, "plasma_energy_eV": 3.6, "plasma_energy_by_axis_eV": {"a": 3.3, "c": 4.1}, "root_mean_square_fermi_speed_1e6_m_per_s": 0.41, "states_of_both_spins_at_fermi_level_per_eV_per_atom": 0.47, "electron_phonon_coupling_lambda": 0.4, "transport_electron_phonon_coupling": 0.42, "phonon_energy_below_which_half_of_the_transport_coupling_lies_meV": 15, "phonon_energy_below_which_half_of_the_resistivity_at_77K_lies_meV": 14}, "measured": ["Measured: resistivity 124 μΩ cm (C16).", "Measured: resistivity 124 μΩ cm (293 K)."], "ground_state": {"method": "r²SCAN", "program": "dft", "energy_above_hull_meV_per_atom": 0, "magnetic_order": "none"}, "notes_on_the_results": {"notes": ["In μΩ cm, the resistivity is 1207 times the transport coupling, λ_tr, over the square of the plasma energy in eV, times 0.96 for how fully 300 K excites the phonons, and times 0.97 for the rest: the current favours the states that scatter least, and the bands change within kT of the Fermi level. The rise with temperature and the value at 77 K are by Ziman's formula, which at 77 K lay 10 to 80% above the full Boltzmann equation in our tests.", "The wire is a square one along c, the best of three directions at right angles, whose walls scatter every electron diffusely. Wires in other directions may differ: in our two tests on cubic metals, they gave up to 7% more in NiAl, and about twice as much in ReO₃.", "The mean free path isn't scaled to the converged plasma energy, and its convergence with the mesh for the Fermi surface wasn't checked. With an eighth of the points on the mesh for the Fermi surface, the resistivity comes out within 1%, and changes by up to 2% along single directions, and the wire's differs by 9%. The full mesh's density of states is within 3% of the converged one. The phonons' own mesh wasn't refined. The phonons were calculated directly at none of the wavevectors that would double the primitive cell, so an instability there could be missed.", "The remaining notes are on the crystal's structure and ground state.", "Spin–orbit coupling takes the ground state's density of states at the Fermi level from 0.47 to 0.37 per eV per atom."]}, "run_times": {"this_property": ["r²SCAN single point, 2 runs (6 atoms): 5 s (5×5×5 k-mesh) and 11 s (10×10×10 k-mesh) on 4 vCPUs (AMD EPYC).", "r²SCAN relaxation (6 atoms, 360 k-points, 2 steps): 9 s on 4 vCPUs (AMD EPYC).", "r²SCAN DFPT electron–phonon coupling with its ground state, Boltzmann resistivity and Eliashberg equations (6 atoms, 6×6×6 k-mesh, 3×3×3 q-mesh, 16×16×16 fine k- and q-mesh): 31 min on 16 vCPUs (AMD EPYC).", "Together these used 8.3 vCPU-hours."]}}